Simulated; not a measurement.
{"formula": "MoOCl2", "space_group": "Immm", "property": "relaxed structure and ground state", "method": {"name": "r²SCAN+U+rVV10 (U = 2.7 eV on Mo)", "program": "our DFT code", "in_general": "The crystal is relaxed with density functional theory in our DFT code, a plane-wave PAW code, using r²SCAN+U+rVV10, with spin. That is r²SCAN, a meta-GGA functional, with the nonlocal rVV10 term for dispersion forces and Dudarev's U of 1.4 eV on Ti, 1 eV on V, 1 eV on Cr, 1.7 eV on Mn, 2.5 eV on Fe, 2.3 eV on Co, 2.4 eV on Ni, 2.7 eV on Mo and 3 eV on W. DFT starts from a learned potential's guess (PET-MAD or PET-OMat) where that lies near the starting structure, and from the starting structure too where the guess goes far. A few collinear magnetic orders are tried wherever a moment survives, and the relaxation keeps the starting symmetry unless such an order, or an order of the orbitals, lowers it. All this is at 0 K, for perfectly ordered crystals, without zero-point energy or spin–orbit coupling. Each U acts on the metal's d orbitals, made orthogonal to its neighbours' orbitals. Shinagawa et al. fitted the values to oxides' enthalpies and cathodes' voltages (2026, arXiv:2611.35542), and we refitted V's and Fe's to measured enthalpies, since theirs act on other orbitals and are too strong on these. With a U the d electrons can settle in several states. So where a magnetic ion's electrons have a choice of orbitals, or a magnet has little or no gap, our DFT code searches for the lowest state within the cell. Where its orbitals have less symmetry than the crystal, the atoms are free to follow. Bonding puts some charge into orbitals that are formally empty, most often under 0.4 of an electron for each orbital and spin, but up to about 0.75 in those that point at the anions around trivalent or tetravalent Mn or Ni. So a d shell's printed occupations add up to more than its ion's count, by about 0.3 for a divalent ion in an oxide, 1 for a trivalent one, 2 for a tetravalent one, and 2 to 4.5 where it is formally empty.", "caveats": ["The reference energies of O₂, F₂, Cl₂ and each metal with a U, and most values of U, were fitted to measured formation enthalpies, which may have included this crystal's."]}, "caution": "Some of these results are doubtful; see the notes after them.", "structure": {"cell": {"a": 3.56, "b": 3.79, "c": 11.825}, "sites": [["Mo", "2a", 0, 0, 0], ["O", "2d", 0.5, 0, 0.5], ["Cl", "4j", 0.5, 0, 0.1455]], "relaxed_in": "r²SCAN+U+rVV10 (U = 2.7 eV on Mo)", "starting_structure": "a calculated one from the Open Quantum Materials Database", "before_relaxation": {"space_group": "C2/m", "cell": {"a": 13.663, "b": 3.795, "c": 6.541, "beta": 105.26}, "sites": [["Mo", "4i", 0, 0, 0.2125], ["O", "4i", 0.4999, 0, 0.2186], ["Cl", "4i", 0.1245, 0, 0.5682], ["Cl", "4i", 0.1484, 0, 0.0819]]}}, "values": {"volume_Å3_per_atom": 19.94, "density_g_per_cm3": 3.81, "formation_energy_eV_per_atom": -1.442, "band_gap_eV": 0.0, "magnetic_order": "antiferromagnetic", "net_spin_moment_μB_per_formula_unit": 0.0, "largest_atomic_spin_moment_μB": 1.09}, "notes_on_the_results": {"notes": ["Relaxed MoOCl₂: space group Immm, 4 atoms in the primitive cell, 19.94 Å³ per atom, 3.81 g/cm³", "The crystal began in space group C2/m with 8 atoms in the primitive cell, and ended within 0.03 Å of this higher symmetry.", "Neighbours: Mo has 2 O at 1.89 Å (180° apart) and 4 Cl at 2.48 Å [MoO₂Cl₄ octahedron]. O has 2 Mo at 1.89 Å (180° apart). Cl has 2 Mo at 2.48 Å (92° apart). The shortest Mo–Mo distance is 3.56 Å.", "The strongest bonds, judged by their lengths, form layers, and the shortest contact between those is Cl–Cl at 3.59 Å.", "Formation energy: −1.442 eV per atom, from Mo's fitted energy, O₂'s fitted energy and Cl₂'s fitted energy.", "In r²SCAN+U, our DFT code puts Mo₂O₃, of which our lists have no measured sample, 0.2 eV per Mo below a mixture of Mo and MoO₂, with the metal at its fitted energy. VASP, whose U acts on other orbitals, puts it 0.1 eV above. So the energy of a reaction in which trivalent Mo changes its valence is unsure by a few tenths of an eV per Mo. The U also works against Mo–Mo bonds, and removes the pairs of MoO₂'s measured structure.", "Magnetism: antiferromagnetic, with no net moment. Spins are opposed in all of the Mo–Mo pairs at 3.56 Å and in none at 3.79 Å. The spins form (100) layers 1.8 Å apart, two up and two down. The pairs that O bridges at over 140° are Mo–O–Mo at 3.79 Å (180°), all parallel. The moments within atomic spheres, whose radii are about 0.4 of each atom's shortest bond and so grow with it, are Mo ±1.09, O ±0.19 μB.", "This is the lowest state found from 17 collinear starts. On the structure relaxed from parallel spins, rougher runs with fewer k-points give the states these energies in meV per Mo, by the share of Mo–Mo pairs that are opposed: this order (all at 3.56 Å, none at 3.79 Å and half at 6.45 Å), −0.1; half at 3.56 Å, none at 3.79 Å and 1/4 at 6.45 Å, +13.3; half at 3.56 Å, none at 3.79 Å and 3/4 at 6.45 Å, +13.5; none at 3.56 Å, none at 3.79 Å and all at 6.45 Å, +26; all at 3.56 Å, all at 3.79 Å and half at 6.45 Å (0.9 μB on Mo), +259. With each relaxed and with the full k-points, this state lies 5.5 meV per Mo below the state that parallel spins led to. Some spins of a parallel start turned over by themselves, so there is no relaxed parallel state to compare with. The list leaves out further states, from +268 up.", "Occupations of the d shells' natural orbitals, out of 1 for each spin, with U = 2.7 eV on Mo: Mo, majority 0.98, 0.75, 0.74, 0.38, 0.36 and minority 0.34, 0.31, 0.19, 0.18, 0.09.", "These electrons may settle in several states, and this is the lowest that a search found in this cell.", "Band gap (r²SCAN+U+rVV10): none, so it is a metal. The density of states at the Fermi level, averaged over about 0.1 eV, is 0.11 per eV per atom."]}, "run_times": {"this_calculation": ["The learned potential PET-MAD, first guess at the structure, which DFT may not use (8 atoms): 11 s on 4 vCPUs (AMD EPYC).", "Our DFT code, r²SCAN+U+rVV10 single point, 9 runs (8 atoms): from 10 s (120 k-points, light settings) to 85 s (72 k-points, spin-polarised) on 4 vCPUs (Intel Xeon), summing to 4.8 min.", "Our DFT code, r²SCAN+U+rVV10 single point, 17 runs (spin-polarised): from 7 s to 3.4 min (both of those: 16 atoms, 64 k-points, light settings) on 16 vCPUs, summing to 12 min.", "Our DFT code, r²SCAN+U+rVV10 search for the lowest filling of the orbitals (8 atoms, 16 k-points, spin-polarised, light settings): 2.8 min on 4 vCPUs (Intel Xeon).", "Our DFT code, r²SCAN+U+rVV10 search for the lowest filling of the orbitals (32 atoms, 8 k-points, spin-polarised, light settings): 31 s on 16 vCPUs (AMD EPYC).", "Our DFT code, r²SCAN+U+rVV10 relaxation, 10 runs (spin-polarised): from 13 s (8 atoms, 240 k-points, 2 steps) to 5.1 min (32 atoms, 60 k-points, 9 steps) on 16 vCPUs, summing to 21 min.", "Our DFT code, r²SCAN+U+rVV10 single point with band energies (16 atoms, 270 k-points, bands at 218 k-points, spin-polarised): 42 s on 16 vCPUs (AMD EPYC).", "Together these used 9.7 vCPU-hours."]}}